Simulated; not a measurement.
{"material": "amorphous Zr₇₅Ba₂₅ oxynitride with 13% N", "nominal_atomic_percent": {"Ba": 9.46, "N": 8.08, "O": 54.09, "Zr": 28.37}, "how_its_cells_were_made": "The learned potential PET-MAD-S 1.6 cooled 6 melts of about 99 atoms (starting temperature 4200 to 4500 K) at 91 to 99 K/ps, with its pressure corrected to DFT's, to 45% of their starting temperature, and then to 300 K in a few ps. VASP, in r²SCAN+rVV10 without spin, then relaxed each glass's atoms and volume at 0 K. Springs kept the hot anions from pairing. So fast a quench leaves more disorder than a real glass has, and the composition may really crystallise or unmix.", "cell": "Number 4 of 6. One cell's values scatter about the glass's.", "atoms_in_the_cell": {"Ba": 9, "N": 8, "O": 53, "Zr": 28}, "structure": {"method": "A learned potential's quench, last relaxed in r²SCAN+rVV10 by our DFT code.", "cubic_cell_side_angstrom": 11.283, "positions_angstrom": {"Ba": [[7.78, 2.96, 7.38], [4.08, 2.54, 7.39], [1.81, 6.6, 5.04], [6.62, 10.67, 7.91], [6.16, 0.65, 3.46], [10.98, 2.67, 2.92], [9.05, 7.99, 2.19], [1.05, 6.43, 1.42], [7.84, 3.95, 1.38]], "N": [[1.73, 9.78, 1.7], [8.75, 4.74, 9.96], [6.15, 8.46, 6.46], [10.66, 7.27, 6.71], [5.51, 6.49, 4.47], [1.36, 0.86, 7.49], [1.85, 2.42, 4.87], [11.15, 4.23, 8.47]], "O": [[3.73, 7.21, 6.55], [7.91, 4.19, 4.19], [3.77, 11.21, 6.73], [1.73, 1.77, 1.69], [11.22, 7.9, 3.58], [1.91, 9.28, 7.15], [9.59, 4.52, 6.42], [3.25, 3.41, 9.89], [10.75, 8.33, 0.28], [10.53, 10.6, 1.89], [3.15, 7.64, 2.85], [2.04, 6.71, 8.68], [7.02, 1.48, 0.9], [0.87, 3.56, 10.86], [4.17, 2.31, 0.78], [2.25, 9.66, 4.59], [7.67, 7.74, 10.91], [6.32, 10.54, 10.38], [8.39, 7.14, 4.86], [2.15, 4.17, 7.26], [5.17, 6.57, 8.91], [10.23, 1.83, 6.3], [9.48, 10.61, 10.8], [8.87, 1.09, 3.2], [5.69, 4.44, 6.39], [9.73, 2.26, 0.64], [9.8, 10.45, 6.72], [3.37, 0.5, 3.61], [11.04, 9.75, 9.0], [5.48, 4.85, 2.21], [0.95, 0.49, 10.23], [6.38, 8.0, 2.38], [2.89, 4.43, 2.15], [4.7, 7.79, 0.26], [9.86, 5.35, 2.6], [7.64, 10.14, 1.67], [7.45, 0.95, 5.83], [7.57, 6.02, 7.87], [10.49, 7.11, 9.39], [0.09, 0.07, 4.55], [2.92, 5.83, 10.89], [8.33, 9.72, 4.66], [2.05, 9.11, 10.06], [4.84, 10.53, 1.43], [6.06, 1.82, 9.13], [5.95, 4.77, 10.94], [8.41, 8.71, 8.25], [4.87, 2.82, 4.06], [4.94, 9.56, 4.34], [3.6, 0.64, 9.96], [9.59, 1.72, 9.0], [0.18, 4.64, 4.79], [4.17, 9.28, 8.51]], "Zr": [[9.33, 8.73, 10.03], [3.94, 9.19, 6.25], [4.12, 4.35, 0.43], [5.59, 6.5, 6.86], [9.08, 8.53, 6.37], [5.96, 4.46, 4.37], [9.53, 5.46, 4.57], [10.19, 3.23, 10.15], [7.02, 6.04, 9.86], [0.33, 3.44, 6.45], [4.85, 6.73, 2.51], [9.7, 5.68, 8.15], [8.83, 0.42, 1.15], [3.03, 2.5, 3.19], [9.19, 0.41, 5.11], [6.17, 9.26, 0.6], [0.44, 10.08, 0.14], [0.47, 9.76, 3.33], [3.45, 9.85, 2.76], [2.2, 1.91, 11.07], [1.8, 4.72, 9.19], [1.94, 0.45, 5.45], [6.61, 8.4, 4.51], [0.64, 8.09, 8.17], [2.57, 10.7, 8.71], [3.62, 7.67, 9.8], [10.78, 0.39, 8.1], [5.53, 1.09, 10.83]]}}, "density": {"method": "The volume that VASP's r²SCAN+rVV10 gave after the learned potential's quench.", "known_error": "It was 4% from the measured density (root mean square) in 45 oxide glasses and dense films.", "g_per_cm3": 5.49}, "thermal_conductivity": {"method": "Calculated by the harmonic theory of Allen and Feldman, in r²SCAN+rVV10 without spin, by our plane-wave PAW DFT code. That relaxed the cell's atoms again at its volume, to 0.003 eV/Å, and found its force constants by perturbation theory, at 500 eV and Γ. They were interpolated to 4×4×4 wavevectors, with the long-ranged forces of the Born charges. A mode's diffusivity sums its couplings to the others by the heat flux, and we gave that sum's delta function a Gaussian's standard deviation of 1 meV, which is four spacings of the lower half of the modes. The modes have Bose–Einstein statistics, and the structure is frozen at every temperature. Anharmonicity, the long free paths of sound waves, any electrons' heat and a film's interfaces are left out.", "known_error": "It usually reads low, and it failed its check on films. For about 55 bulk oxide glasses at room temperature, it gave a median 0.8 of the measured value, and 0.65 to 1.1 for eight in ten. About a quarter of those were measured as diffusivities, which we multiplied by our own heat capacities. For 19 oxide and nitride films the median was 0.8 too, but that range was 0.5 to 1.6, and it predicted the changes between one laboratory's films no better than assuming none. In–Zn and In–Ga–Zn oxides read 0.45 to 0.75, and no oxide of Hf or Zr could be checked. Other temperatures are nearly unchecked, and the cold values can be much lower still, as Si₃N₄'s was at 100 K.", "at_300_k_w_per_m_k": 0.79, "along_x_y_and_z_at_300_k_w_per_m_k": [0.835, 0.773, 0.762], "by_temperature_w_per_m_k": {"100 K": 0.411, "150 K": 0.562, "200 K": 0.668, "250 K": 0.74, "300 K": 0.79, "400 K": 0.851, "500 K": 0.883, "600 K": 0.903}}, "dielectric_response": {"method": "Perturbation theory in r²SCAN+rVV10 by our DFT code, on a shifted 2×2×2 mesh, with the ions' part from the harmonic modes at Γ. One soft mode can dominate that part in a cell.", "known_error": "These weren't themselves checked against measurements. In 356 oxide cells both constants were a median 2% above those of a method in VASP, whose static constant erred by about 25% against measured oxides. That one was 1.6 to 1.8 times too high for five of nine films with much La or Zr, and only 0.4 to 0.6 of the four highest measured constants, those of Nb₂O₅, SrTa₂O₆, LaLuO₃ and a bismuth borate.", "electronic_dielectric_constant": 4.64, "static_dielectric_constant": 23.2, "mean_born_charges_e": {"Ba": 2.83, "N": -3.09, "O": -2.59, "Zr": 4.88}}, "run_times": ["r²SCAN+rVV10 relaxation, perturbation theory with a field and Allen–Feldman sums in our DFT code (98 atoms): 564 s on 16 vCPUs (AMD EPYC)."]}